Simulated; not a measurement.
{"formula": "CaIn4Ga2", "space_group": "Cmmm", "property": "relaxed structure and formation energy", "method": {"name": "r²SCAN", "program": "dft", "known_error": "On alloys and other crystals with few anions or none in our tests, it missed measured formation enthalpies by 0.05 eV per atom and volumes by 1.5% on average. Its competing phases and elements may have used any of our builds. Put on one zero, their energies agreed within 0.13 meV per atom in nine of ten, but about one magnetic run in fifty ended in another state."}, "notes": ["A learned potential took the relaxation's first steps, and DFT finished it. No distortion of lower symmetry was looked for, except any that an order of spins or orbitals brings, so the crystal may be unstable against one.", "The hull is built from a list of measured and predicted phases of these elements, in the same method. Most of those were relaxed by a learned potential and then loosely by DFT, which in a few left the potential's cell as it was.", "The states at the Fermi level are averaged over about 0.1 eV.", "A label such as In1 counts that element's sites, in the structure's order.", "The formation energy is relative to fcc Ca, tetragonal In and α-Ga.", "Our list of phases has no other structure of this formula, so none was compared."], "values": {"formation_energy_eV_per_atom": -0.179, "energy_above_hull_meV_per_atom": 99, "cohesive_energy_eV_per_atom": 2.66, "band_gap_eV": 0.0, "states_at_fermi_level_per_eV_per_atom": 0.44, "unenhanced_sommerfeld_coefficient_mJ_per_K2_per_mol_of_atoms": 1.03, "density_g_per_cm3": 6.14, "volume_Å3_per_atom": 24.68, "magnetic_order": "none", "dimensions_of_bonding": 3, "is_polar": false, "nearest_neighbours_Å": {"Ga–Ga": 2.44, "In–Ga": 2.86, "Ca–Ga": 3.45}, "neighbours": {"Ca": "8 Ga at 3.45 Å and 8 In (4 at 3.62 and 4 at 3.83 Å)", "In1": "2 Ga at 2.86 Å (101° apart), 8 In (4 at 3.23, 2 at 3.25 and 2 at 3.27 Å) and 2 Ca at 3.83 Å [cuboctahedron]", "In2": "2 Ga at 2.87 Å (110° apart), 8 In (4 at 3.23, 2 at 3.27 and 2 at 3.49 Å) and 2 Ca at 3.62 Å [cuboctahedron]", "Ga": "1 Ga at 2.44 Å, 4 In (2 at 2.86 and 2 at 2.87 Å) and 4 Ca at 3.45 Å"}, "lowest_mixture_of_other_formulas": [{"formula": "In", "share_of_atoms": 0.429}, {"formula": "CaGa4", "space_group": "I4/mmm", "share_of_atoms": 0.357, "formation_energy_eV_per_atom": -0.422, "structure_is_from": "the Materials Project"}, {"formula": "CaIn2", "space_group": "P6_3/mmc", "share_of_atoms": 0.214, "formation_energy_eV_per_atom": -0.594, "structure_is_from": "the Materials Project"}], "energy_above_that_mixture_meV_per_atom": 99}, "structure": {"cell": {"a": 4.707, "b": 16.598, "c": 4.423}, "sites": [["Ca", "2a", 0, 0, 0], ["In", "4i", 0, 0.3176, 0], ["In", "4j", 0, 0.1725, 0.5], ["Ga", "4j", 0, 0.4265, 0.5]], "relaxed_in": "r²SCAN", "before_relaxation": {"source": "a calculated one from the Alexandria database", "space_group": "Cmmm", "cell": {"a": 4.658, "b": 16.549, "c": 4.663}, "sites": [["Ca", "2a", 0, 0, 0], ["In", "4i", 0, 0.3191, 0], ["In", "4j", 0, 0.1749, 0.5], ["Ga", "4j", 0, 0.4256, 0.5]]}}, "notes_on_the_results": {"notes": ["No moments survive from a start with parallel spins."]}, "run_times": {"relaxation_and_ground_state": ["The learned potential PET-MAD, first guess at the structure, which DFT may not use (7 atoms): 9 s on 4 vCPUs (AMD EPYC).", "r²SCAN single point, 4 runs (7 atoms): from 8 s (192 k-points, light settings) to 18 s (480 k-points) on 4 vCPUs (Intel Xeon), summing to 51 s.", "r²SCAN relaxation, 2 runs (7 atoms): 12 s (224 k-points, 11 steps) and 16 s (480 k-points, 8 steps) on 16 vCPUs (Intel Xeon).", "r²SCAN single point with band energies (7 atoms, 280 k-points, bands at 220 k-points): 10 s on 16 vCPUs (Intel Xeon).", "Together these used 14 vCPU-minutes."]}}